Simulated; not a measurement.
{"formula": "LiAcNH", "space_group": "P4/nmm", "property": "Bader charges", "method": {"name": "r²SCAN, with Bader's analysis of the density", "program": "our DFT code", "known_error": "In our tests on over 100 crystals, our DFT code's and VASP's mean charges of an element differed by 0.01 e in the median, and by about 0.3 e at most, in perchlorates, where our DFT code's match a calculation with all the electrons."}, "notes": ["A Bader charge is not an oxidation state: in a salt it's usually smaller, and in an alloy it also counts how the atoms share the space.", "Our own script averages the atoms' charges, and gives any maximum of the density on a bond between two like atoms of a non-metal or metalloid to those atoms.", "The values leave out spin–orbit coupling.", "The remaining notes are on the crystal's structure and ground state.", "With spin–orbit coupling a gap in r²SCAN is usually too narrow, so it needn't be nearer the real one than the gap without."], "values": {"mean_charges_e": {"Li": 0.87, "Ac": 1.91, "N": -1.95, "H": -0.82}, "mean_basin_volumes_Å3": {"Li": 3.4, "Ac": 23.6, "N": 17.7, "H": 12.9}}, "structure": {"origin_choice": 2, "cell": {"a": 3.859, "c": 7.743}, "sites": [["Li", "2c", 0.25, 0.25, 0.0931], ["Ac", "2c", 0.25, 0.25, 0.6743], ["N", "2c", 0.25, 0.25, 0.3552], ["H", "2a", 0.75, 0.25, 0]], "relaxed_in": "r²SCAN", "starting_structure": "a calculated one from the Alexandria database"}, "ground_state": {"method": "r²SCAN", "program": "our DFT code", "energy_above_hull_meV_per_atom": 0, "magnetic_order": "none"}, "notes_on_the_results": {"notes": ["The remaining notes are on the crystal's structure and ground state.", "At its size, the gap in r²SCAN is typically 20 to 40% too narrow, by our tests, and can be under half the real one."]}, "run_times": {"this_property": ["Our DFT code, r²SCAN single point with Bader charges (8 atoms, 384 k-points): 16 s on 4 vCPUs (Intel Xeon)."]}}